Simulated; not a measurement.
{"formula": "Sc2IrGa8", "space_group": "P4/mmm", "property": "relaxed structure and formation energy", "method": {"name": "r²SCAN", "program": "dft", "known_error": "On alloys and other crystals with few anions or none in our tests, it missed measured formation enthalpies by 0.05 eV per atom and volumes by 1.5% on average."}, "notes": ["A learned potential took the relaxation's first steps, and DFT finished it. No distortion of lower symmetry was looked for, except any that an order of spins or orbitals brings, so the crystal may be unstable against one.", "The values with spin–orbit coupling rest on a further run, with no atom moved. All the others leave it out.", "The hull is built from a list of measured and predicted phases of these elements, in the same method. Most of those were relaxed by a learned potential and then loosely by DFT, which in a few left the potential's cell as it was.", "In our tests the cohesive energies of 22 transition metals missed by 0.4 eV per atom on average, and a compound carries its elements' errors in proportion.", "The states at the Fermi level are averaged over about 0.1 eV.", "A label such as Ga1 counts that element's sites, in the structure's order.", "The formation energy is relative to hcp Sc (ferromagnetic in r²SCAN, unlike the real metal; the moments lower it by about 40 meV per atom), fcc Ir and α-Ga.", "Our list of phases has no other structure of this formula, so none was compared."], "values": {"formation_energy_eV_per_atom": -0.537, "energy_above_hull_meV_per_atom": 1, "cohesive_energy_eV_per_atom": 3.98, "band_gap_eV": 0.0, "states_at_fermi_level_per_eV_per_atom": 0.32, "unenhanced_sommerfeld_coefficient_mJ_per_K2_per_mol_of_atoms": 0.76, "density_g_per_cm3": 7.47, "volume_Å3_per_atom": 16.98, "magnetic_order": "none", "formation_energy_with_spin_orbit_eV_per_atom": -0.535, "band_gap_with_spin_orbit_eV": 0.0, "states_at_fermi_level_with_spin_orbit_per_eV_per_atom": 0.33, "dimensions_of_bonding": 3, "is_polar": false, "nearest_neighbours_Å": {"Ir–Ga": 2.51, "Ga–Ga": 2.79, "Sc–Ga": 2.86}, "neighbours": {"Sc": "12 Ga (4 at 2.86, 4 at 2.90 and 4 at 2.95 Å) and 1 Ir at 3.36 Å", "Ir": "8 Ga at 2.51 Å and 2 Sc at 3.36 Å", "Ga1": "4 Sc at 2.90 Å and 8 Ga (4 at 2.93 and 4 at 2.95 Å) [cuboctahedron]", "Ga2": "8 Ga (4 at 2.83 and 4 at 2.93 Å) and 4 Sc at 2.95 Å [cuboctahedron]", "Ga3": "2 Ir at 2.51 Å (112° apart), 7 Ga (1 at 2.79, 2 at 2.83 and 4 at 2.95 Å) and 2 Sc at 2.86 Å"}, "lowest_mixture_of_other_formulas": [{"formula": "ScIrGa5", "space_group": "P4/mmm", "share_of_atoms": 0.636, "formation_energy_eV_per_atom": -0.553, "structure_is_by_analogy": true}, {"formula": "ScGa3", "space_group": "Pm-3m", "share_of_atoms": 0.364, "formation_energy_eV_per_atom": -0.513, "structure_is_from": "the Materials Project"}], "energy_above_that_mixture_meV_per_atom": 1}, "structure": {"cell": {"a": 4.166, "c": 10.764}, "sites": [["Sc", "2g", 0, 0, 0.3123], ["Ir", "1a", 0, 0, 0], ["Ga", "2e", 0, 0.5, 0.5], ["Ga", "2h", 0.5, 0.5, 0.3084], ["Ga", "4i", 0, 0.5, 0.1298]], "relaxed_in": "r²SCAN", "before_relaxation": {"source": "a calculated one from the Alexandria database", "space_group": "P4/mmm", "cell": {"a": 4.23, "c": 10.789}, "sites": [["Sc", "2g", 0, 0, 0.3114], ["Ir", "1a", 0, 0, 0], ["Ga", "2e", 0, 0.5, 0.5], ["Ga", "2h", 0.5, 0.5, 0.3101], ["Ga", "4i", 0, 0.5, 0.1293]]}}, "notes_on_the_results": {"notes": ["The relaxed crystal is itself among the listed phases, one from Alexandria.", "No lower state came from starting with parallel or opposed spins."]}, "run_times": {"relaxation_and_ground_state": ["The learned potential PET-MAD, first guess at the structure, which DFT may not use (11 atoms): 21 s on 4 vCPUs (AMD EPYC).", "r²SCAN single point, 8 runs (11 atoms): from 6 s (196 k-points, light settings) to 58 s (196 k-points, spin-polarised, light settings) on 4 vCPUs (AMD EPYC), summing to 2.7 min.", "r²SCAN single point, 4 runs (22 atoms, spin-polarised, light settings): from 15 s (108 k-points) to 23 s (100 k-points) on 16 vCPUs, summing to 77 s.", "r²SCAN relaxation, 2 runs (11 atoms, 4 steps): 15 s (196 k-points) and 24 s (486 k-points) on 16 vCPUs (Intel Xeon).", "r²SCAN single point with band energies (11 atoms, 256 k-points, bands at 126 k-points): 17 s on 16 vCPUs (Intel Xeon).", "r²SCAN single point with density of states (11 atoms, 147 k-points, 1,176-point k-mesh for the density of states): 10 s on 16 vCPUs (Intel Xeon).", "r²SCAN+SOC single point with density of states (11 atoms, 147 k-points, 1,176-point k-mesh for the density of states): 3.0 min on 16 vCPUs (Intel Xeon).", "Together these used 98 vCPU-minutes."]}}